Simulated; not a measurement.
{"formula": "Cu3SbS4", "space_group": "I-42m", "property": "electric field gradients and quadrupole couplings", "method": {"name": "r²SCAN", "program": "dft", "known_error": "In our tests on 74 crystals, 83 quadrupole couplings of various elements lay typically 10% from the measured ones, and within 25% four times in five, though small ones can be far off."}, "notes": ["The gradients are for atoms at rest. Vzz is the tensor's principal value of largest size. A coupling is the size of eQVzz/h, for the isotope's tabulated quadrupole moment Q (Stone, IAEA, INDC(NDS)-0833, 2021). A site's number counts its element's sites in the structure's order.", "Spin–orbit coupling is left out, which can move the gradients at and beside Sb. In our tests it moved some heavy elements' by next to nothing, and Bi's in Bi₂Se₃ by over half.", "The remaining notes are on the crystal's structure and ground state.", "r²SCAN puts Cu's and Ag's filled d levels too high, so such a compound's gap is typically 0.6 to 1.1 eV too narrow, and can close."], "caution": "Some of these results are doubtful; see the notes after them.", "values": {"sites": {"Cu1": {"Vzz_1e21_V_per_m2": 2.51, "asymmetry": 0.0, "Vzz_axis": "along c", "isotope": "63Cu", "quadrupole_coupling_size_MHz": 13.4, "highest_NQR_line_MHz": 6.68}, "Cu2": {"Vzz_1e21_V_per_m2": -1.56, "asymmetry": 0.0, "Vzz_axis": "along c", "isotope": "63Cu", "quadrupole_coupling_size_MHz": 8.3, "highest_NQR_line_MHz": 4.15}, "Sb": {"Vzz_1e21_V_per_m2": 0.52, "asymmetry": 0.0, "isotope": "121Sb", "quadrupole_coupling_size_MHz": 6.83, "highest_NQR_line_MHz": 2.05}, "S": {"Vzz_1e21_V_per_m2": 15.8, "asymmetry": 0.06, "isotope": "33S", "quadrupole_coupling_size_MHz": 26.5, "highest_NQR_line_MHz": 13.2}}}, "structure": {"cell": {"a": 5.371, "c": 10.741}, "sites": [["Cu", "2a", 0, 0, 0], ["Cu", "4d", 0, 0.5, 0.25], ["Sb", "2b", 0, 0, 0.5], ["S", "8i", 0.238, 0.238, 0.1317]], "relaxed_in": "r²SCAN", "starting_structure": "a measured one from the Crystallography Open Database"}, "ground_state": {"method": "r²SCAN", "program": "dft", "energy_above_hull_meV_per_atom": 15, "magnetic_order": "none"}, "notes_on_the_results": {"notes": ["By Löwdin's projections, Cu1's d orbitals hold 9.76 electrons, and dxy + dx²−y² − (dxz + dyz)/2 − dz² is +0.05, with z along the axis of Vzz; Cu2's d orbitals hold 9.76 electrons, and dxy + dx²−y² − (dxz + dyz)/2 − dz² is −0.03, with z along the axis of Vzz. These counts move charge from anions to cations, so they compare only between sites with like neighbours, and to about 0.03 electron. A positive imbalance makes Vzz more positive, but uneven p orbitals, which aren't counted, often outweigh it.", "At Sb and S, a coarser mesh of k-points may change the gradient by up to a quarter, or by 0.04 × 10²¹ V/m² where it is small."]}, "run_times": {"this_property": ["r²SCAN single point with electric field gradients (8 atoms, 15×15×15 k-mesh): 22 s on 16 vCPUs (Intel Xeon).", "r²SCAN single point with electric field gradients (8 atoms, 1,152 k-points): 20 s on 4 vCPUs (AMD EPYC).", "r²SCAN single point (8 atoms, 600 k-points): 16 s on 4 vCPUs (AMD EPYC).", "Together these used 8.3 vCPU-minutes."]}}